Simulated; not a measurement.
{"formula": "YbSe4Cl6", "space_group": "P-1", "property": "relaxed structure and formation energy", "method": {"name": "r²SCAN+rVV10", "program": "dft", "known_error": "On crystals of molecules or chains in our tests, it missed measured formation enthalpies by 0.07 eV per atom and volumes by 3% on average. Its competing phases and elements may have used any of our builds. Put on one zero, their energies agreed within 0.13 meV per atom in nine of ten, but about one magnetic run in fifty ended in another state."}, "notes": ["The values with spin–orbit coupling rest on a further run, with no atom moved and the spins started along c. All the others leave it out.", "The hull is built from a list of measured and predicted phases of these elements, in the same method. Most of those were relaxed by a learned potential and then loosely by DFT, which in a few left the potential's cell as it was.", "A label such as Se1 counts that element's sites, in the structure's order.", "The formation energy is relative to fcc Yb, trigonal Se and Cl₂ molecules.", "Our list of phases has no other structure of this formula, so none was compared.", "r²SCAN binds trivalent Yb too weakly, by about 0.6 eV for each Yb atom beyond its usual error, and divalent YbCl₂ by 0.4, in our tests against measurement. It also puts Yb's filled 4f levels too high, which narrows the gap of a compound of divalent Yb or closes it.", "r²SCAN+rVV10 can give a metal moments that are too large, or that the real one lacks, and can choose the wrong order."], "caution": "Some of these results are doubtful; see the notes after them.", "structure": {"cell": {"a": 6.165, "b": 7.82, "c": 7.217, "alpha": 70.05, "beta": 76.27, "gamma": 71.99}, "sites": [["Yb", "1a", 0, 0, 0], ["Se", "2i", 0.255, 0.6608, 0.4706], ["Se", "2i", 0.4472, 0.4, 0.3487], ["Cl", "2i", -0.0174, 0.3595, 0.8456], ["Cl", "2i", 0.2209, 0.9568, 0.6605], ["Cl", "2i", 0.3917, 0.8988, 0.1618]], "relaxed_in": "r²SCAN+rVV10", "before_relaxation": {"source": "a calculated one from the Alexandria database", "space_group": "P-1", "cell": {"a": 6.646, "b": 7.716, "c": 8.026, "alpha": 63.19, "beta": 73.84, "gamma": 72.05}, "sites": [["Yb", "1a", 0, 0, 0], ["Se", "2i", 0.2466, 0.6466, 0.4752], ["Se", "2i", 0.4917, 0.3779, 0.3624], ["Cl", "2i", 0.0106, 0.3888, 0.7672], ["Cl", "2i", 0.2518, 0.9086, 0.7104], ["Cl", "2i", 0.3334, 0.9173, 0.1905]]}}, "values": {"formation_energy_eV_per_atom": -0.962, "energy_above_hull_meV_per_atom": 96, "cohesive_energy_eV_per_atom": 2.86, "band_gap_eV": 0.0, "states_at_fermi_level_per_eV_per_atom": 0.46, "unenhanced_sommerfeld_coefficient_mJ_per_K2_per_mol_of_atoms": 1.09, "density_g_per_cm3": 3.79, "volume_Å3_per_atom": 27.97, "magnetic_order": "antiferromagnetic", "kind_of_order_is_decided_in_this_method": false, "net_moment_μB_per_formula_unit": 0.0, "formation_energy_with_spin_orbit_eV_per_atom": -0.97, "band_gap_with_spin_orbit_eV": 0.0, "states_at_fermi_level_with_spin_orbit_per_eV_per_atom": 0.47, "dimensions_of_bonding": 1, "is_polar": false, "nearest_neighbours_Å": {"Se–Se": 2.34, "Se–Cl": 2.53, "Yb–Cl": 2.58}, "neighbours": {"Yb": "6 Cl (2 at 2.58, 2 at 2.62 and 2 at 2.71 Å) [YbCl₆ octahedron, angles 83 to 97°]", "Se1": "2 Se at 2.34 and 2.36 Å and 1 Cl at 2.53 Å", "Se2": "2 Se at 2.34 and 2.36 Å (89° apart) and 1 Cl at 2.92 Å", "Cl1": "1 Yb at 2.62 Å", "Cl2": "1 Yb at 2.58 Å and 2 Se at 2.92 and 3.00 Å", "Cl3": "1 Se at 2.53 Å, 1 Cl at 2.65 Å and 1 Yb at 2.71 Å"}, "lowest_mixture_of_other_formulas": [{"formula": "Se3Cl2", "space_group": "P2_1/c", "share_of_atoms": 0.591, "formation_energy_eV_per_atom": -0.272, "structure_is_by_analogy": true}, {"formula": "YbCl3", "space_group": "C2/m", "share_of_atoms": 0.364, "formation_energy_eV_per_atom": -2.401, "structure_is_by_analogy": true}, {"formula": "SeCl4", "space_group": "C2/c", "share_of_atoms": 0.045, "formation_energy_eV_per_atom": -0.523, "structure_is_from": "the Materials Project"}], "energy_above_that_mixture_meV_per_atom": 96}, "notes_on_the_results": {"notes": ["DFT reaches this structure both by itself and after a learned potential has taken the relaxation's first steps. No distortion of lower symmetry was looked for, except any that an order of spins or orbitals brings, so the crystal may be unstable against one.", "The states at the Fermi level are averaged over about 0.1 eV. Its bands overlap so little that this average may be what gives it most of them, so they and the Sommerfeld coefficient are only rough.", "The crystal's relaxation moved far from the starting structure.", "The strongest bonds, judged by their lengths, form chains, and the shortest contact between those is Cl–Cl at 2.65 Å.", "The magnetic order is undecided, since the lowest states are too close to rank with confidence.", "Any gap is under 0.05 eV, as the valence and conduction bands touch or nearly do.", "With an open 4f shell on Yb, the crystal may really have a gap: in our tests r²SCAN left none in NaYbS₂, to which HSE06 gave 2.2 eV."]}, "run_times": {"relaxation_and_ground_state": ["The learned potential PET-MAD, first guess at the structure, which DFT may not use (11 atoms): 12 s on 4 vCPUs (Intel Xeon).", "r²SCAN+rVV10 single point, 15 runs: from 6 s (11 atoms, 64 k-points, light settings) to 30 s (22 atoms, 32 k-points, spin-polarised, light settings) on 16 vCPUs, summing to 4.3 min.", "r²SCAN+rVV10 relaxation, 7 runs (spin-polarised): from 32 s (11 atoms, 60 k-points, 6 steps) to 4.8 min (11 atoms, 150 k-points, 15 steps) on 16 vCPUs (Intel Xeon), summing to 20 min.", "r²SCAN+rVV10 single point with band energies (22 atoms, 168 k-points, bands at 196 k-points, spin-polarised): 5.3 min on 16 vCPUs (Intel Xeon).", "r²SCAN+rVV10 single point with density of states (22 atoms, 36 k-points, 288-point k-mesh for the density of states, spin-polarised): 7.1 min on 16 vCPUs (Intel Xeon).", "r²SCAN+rVV10+SOC single point with density of states, with its SCF unconverged (22 atoms, 36 k-points, 288-point k-mesh for the density of states): 41 min on 16 vCPUs (Intel Xeon).", "r²SCAN+rVV10+SOC single point with density of states (22 atoms, 36 k-points, 288-point k-mesh for the density of states): 98 min on 32 vCPUs (Intel Xeon).", "Together these used 73 vCPU-hours."]}}